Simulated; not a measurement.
{"formula": "SiC", "space_group": "F-43m", "property": "a dopant's or impurity's charge states, levels and formation energy", "of": {"defect": "Ta on C's site"}, "series": ["Guests on C's site in SiC (F-43m)", "Ta on C's site in different crystals"], "results": {"r²SCAN": {"method": {"name": "r²SCAN supercell at one k-point, searched from several starting structures in PBEsol, corrected for its size, and set against HSE06's band edges, with the energies of the states that are stable or nearly so from a larger supercell of 144 atoms", "program": "VASP 6.6.1 for the supercells and the alignment of the band edges, and our DFT code for the host's permittivities, gap in HSE06 and competing phases, with our own scripts for the search, the relaxations and the size correction", "known_error": "As it's run here, against 33 measured levels of 4d and 5d metals on a site (21 in Si or Ge), this method was 0.18 eV off on average, or 14% of the gap (35% at worst), and mostly too high, where guessing mid-gap is 26% off. Any that it didn't find in the gap (5) count as at its edge. That passed our mark. The tests of the method as it's run here weren't blind: the calculation, and our rules for which values count, were refined after results on those cases had been seen, though nothing was fitted to them. Formation energies were checked only for 8 interstitial 3d metals in Si, and were 0.43 eV (16%) from measured ones on average, and mostly too low.", "formation_energies": "They are VASP's, all lowered by 0.09 eV, which is our DFT code's difference from it on single points at a charge of +1, each with its own elements. That is because VASP's PAW files here are lighter."}, "values": {"host_band_gap_in_HSE06_eV": 2.23, "stable_charges": [3, 2, 1, 0], "transition_levels": [{"charges": "+3/+2", "above_valence_band_eV": 0.88, "below_conduction_band_eV": 1.34}, {"charges": "+2/+1", "above_valence_band_eV": 0.92, "below_conduction_band_eV": 1.31}, {"charges": "+1/0", "rests_on": "a hydrogen-like model with r²SCAN's band mass", "above_valence_band_eV": 2.19, "below_conduction_band_eV": 0.04, "kind": "shallow donor"}], "formation_energy_with_fermi_level_at_valence_band_top_eV": {"+4": 6.28, "+3": 5.77, "+2": 6.66, "+1": 7.57, "0": 9.76}, "formation_energy_with_fermi_level_in_mid_gap_eV": 8.68, "growth_for_these_energies": {"favours_the_defect": "most", "chemical_potentials_from_elements_at_0_K_eV": {"Ta": -0.98}, "in_equilibrium_with": ["solid TaSi₂ from the Materials Project", "solid Ta₆C₅ (structure by analogy)"]}, "unpaired_electrons": {"+3": 0, "+2": 1, "+1": 0}, "capture_of_a_carrier": {"charge_before": 2, "captures": "electron", "zero_phonon_line_eV": 1.31, "relaxation_energy_eV": 0.45, "mean_phonon_energy_meV": 52, "huang_rhys_factor": 8.6, "classical_barrier_to_nonradiative_capture_eV": 0.42, "emission_peak_if_radiative_eV": 0.87, "emission_width_at_300_K_eV": 0.41}}, "bader_charges": {"method": "Bader's partition of r²SCAN's density in our DFT code, on VASP's structures and spins, in units of e. They are usually much smaller than formal charges.", "by_the_cell's_charge": {"+3": {"guest": 1.13, "atom_that_it_replaces": -2.89, "nearest_neighbours": [{"element": "Si", "count": 3, "mean_charge": 2.09, "in_the_perfect_crystal": 2.89}, {"element": "C", "count": 3, "mean_charge": -2.56, "in_the_perfect_crystal": -2.89}]}, "+2": {"guest": 0.47, "atom_that_it_replaces": -2.89, "nearest_neighbours": [{"element": "Si", "count": 4, "mean_charge": 2.44, "in_the_perfect_crystal": 2.89}, {"element": "C", "count": 3, "mean_charge": -2.72, "in_the_perfect_crystal": -2.89}]}, "+1": {"guest": 0.09, "atom_that_it_replaces": -2.89, "nearest_neighbours": [{"element": "Si", "count": 4, "mean_charge": 2.23, "in_the_perfect_crystal": 2.89}, {"element": "C", "count": 3, "mean_charge": -2.82, "in_the_perfect_crystal": -2.89}]}}}, "second_code": {"method": "Our DFT code repeated the stable states in r²SCAN as single points on VASP's structures and spins, with its own PAW files and its own energies of the elements. It then searched each for a lower electronic state, with the spin free and the atoms held. The structures, the band edges, any change in a larger supercell and any hydrogen-like estimate are taken from the first calculation, so those aren't checked.", "levels_above_valence_band": {"(+3/+2)": {"VASP_eV": 0.88, "dft_eV": 0.91, "difference_as_percent_of_the_gap": 1.0}, "(+2/+1)": {"VASP_eV": 0.92, "dft_eV": 0.94, "difference_as_percent_of_the_gap": 0.9}}, "formation_energy_from_the_elements_in_mid_gap": {"VASP_eV": 8.19, "dft_eV": 8.09, "difference_as_percent": -1.1}, "search_by_charge": {"+3": "It found no state more than 0.05 eV lower.", "+2": "It found no state more than 0.05 eV lower.", "+1": "It found no state more than 0.05 eV lower."}}, "g0w0": {"method": "Our DFT code ran G₀W₀ from r²SCAN, without spin–orbit coupling, on the host's own cell, with a k-mesh of 6×6×6, and on the defect's closed shells, with the supercell's 72 sites and one k-point. A closed shell's quasiparticle gives the level with the atoms held, and our own code corrects that for the cell's size, taking its charge as a point. VASP's energy of the relaxation that follows is added where an electron leaves, and subtracted where one arrives. A level that takes several electrons at once is the mean of its steps. These levels weren't converged in the cell's size or checked against measurements, and a d or f level can depend strongly on the functional from which G₀W₀ starts.", "host's_gap_eV": 2.59, "levels": {"(+3/+2)": {"r²SCAN's_level_as_percent_of_HSE06's_gap": 40, "G₀W₀'s_level_above_its_valence_band_eV": 0.82, "as_percent_of_its_gap": 32, "steps": [{"from_charge": 3, "to_charge": 2, "G₀W₀'s_level_with_the_atoms_held_eV": 1.3, "r²SCAN's_relaxation_energy_eV": 0.51, "change_in_a_larger_supercell_eV": 0.03}]}, "(+2/+1)": {"r²SCAN's_level_as_percent_of_HSE06's_gap": 41, "G₀W₀'s_level_above_its_valence_band_eV": 0.94, "as_percent_of_its_gap": 36, "steps": [{"from_charge": 1, "to_charge": 2, "G₀W₀'s_level_with_the_atoms_held_eV": 0.44, "r²SCAN's_relaxation_energy_eV": 0.45, "change_in_a_larger_supercell_eV": 0.05}]}}}}, "HSE06": {"method": {"name": "HSE06 supercell at one k-point, with the atoms relaxed from where r²SCAN left them after a search in PBEsol, and corrected for its size, with r²SCAN's changes of energy in a larger supercell of 144 atoms", "program": "Our DFT code, after the semilocal runs in VASP 6.6.1, with our own scripts for the search, the relaxations and the size correction", "known_error": "As it's run here, against 33 measured levels of 4d and 5d metals on a site (21 in Si or Ge), this method was 0.12 eV off on average, or 10% of the gap (32% at worst), and mostly too high, where guessing mid-gap is 26% off. Any that it didn't find in the gap (6) count as at its edge. That passed our mark. The tests of the method as it's run here weren't blind: the calculation, and our rules for which values count, were refined after results on those cases had been seen, though nothing was fitted to them."}, "values": {"host_band_gap_eV": 2.23, "stable_charges": [3, 1, 0], "further_charges_may_be_stable": true, "transition_levels": [{"charges": "+3/+1", "above_valence_band_eV": 0.81, "below_conduction_band_eV": 1.42}, {"charges": "+1/0", "rests_on": "a hydrogen-like model with r²SCAN's band mass", "above_valence_band_eV": 2.19, "below_conduction_band_eV": 0.04, "kind": "shallow donor"}]}}, "DD-RSH-CAM": {"method": {"name": "DD-RSH-CAM supercell at one k-point, with the atoms relaxed from where r²SCAN left them after a search in PBEsol, and corrected for its size, with r²SCAN's changes of energy in a larger supercell of 144 atoms", "program": "Our DFT code, after the semilocal runs in VASP 6.6.1, with our own scripts for the search, the relaxations and the size correction", "known_error": "As it's run here, against 31 measured levels of 4d and 5d metals on a site (21 in Si or Ge), this method was 0.17 eV off on average, or 13% of the gap (32% at worst), and mostly too high, where guessing mid-gap is 25% off. Any that it didn't find in the gap (6) count as at its edge. That passed our mark. It gave no value for 2 more. The tests of the method as it's run here weren't blind: the calculation, and our rules for which values count, were refined after results on those cases had been seen, though nothing was fitted to them."}, "values": {"host_band_gap_eV": 2.44, "stable_charges": [3, 1, 0], "further_charges_may_be_stable": true, "transition_levels": [{"charges": "+3/+1", "above_valence_band_eV": 0.93, "below_conduction_band_eV": 1.51}, {"charges": "+1/0", "above_valence_band_eV": 2.39, "below_conduction_band_eV": 0.05, "doubt": "One of its states may have a widely spread carrier, so it is less sure"}]}}}, "formation_energy_from_the_elements_in_mid_gap": {"about": "The guest comes from its element at 0 K, and any atom that it replaces returns to its own, so no compound limits their chemical potentials. The Fermi level is in the middle of HSE06's gap, and each method has its own lowest charge there. The elements have r²SCAN's structures and magnetic orders in each method, but for weak moments and moves worth under 0.05 eV, and any change that r²SCAN found in a larger supercell is added in each. Unless it's noted otherwise, the r²SCAN and rev-vdW-DF2 values are VASP's, shifted by our DFT code's difference from it on single points in r²SCAN. The HSE06 value comes from the same code and supercells as its levels, with no dispersion forces. The rev-vdW-DF2 value comes from single points in VASP on r²SCAN's structures and spins, at each charge within 0.5 eV of the lowest in r²SCAN. HSE06's and rev-vdW-DF2's formation energies haven't been checked against measurements. HSE06's value rests on elemental Ta, and a hybrid is poorly suited to a metal with partly filled d bands.", "r²SCAN": {"program": "VASP, shifted towards our DFT code", "charge": 1, "energy_eV": 8.09}, "HSE06": {"program": "our DFT code", "charge": 1, "energy_eV": 7.97, "by_charge_with_fermi_level_at_valence_band_top_eV": {"+3": 5.24, "+1": 6.86}}, "rev-vdW-DF2": {"program": "VASP, shifted towards our DFT code", "charge": 1, "energy_eV": 7.82}, "agreement": {"on_the_sign": "they agree", "spread_eV": 0.27, "spread_as_percent_of_the_mean_size": 3}}, "explaining_quantities": {"about": "These are for the first supercell, and the charges that came out stable, except those whose energy is only an estimate. Each functional relaxes from the last one's structure, and stops once it's predicted to gain under 8 meV more (16 in r²SCAN, after its first step), so distances may be a few hundredths of an Å off its own minimum, or still the last one's. One k-point can split bonds that should be equal, by as much as 6% for a soft centre in a narrow gap, and so a splitting of that size doesn't show a real distortion. A guest's move off its site may be false too. Orbitals are Kohn–Sham ones at the supercell's one k-point, which misses the band edges, and count from that functional's own valence-band top with no correction for the cell's charge, so they aren't transition levels. The nearest atoms needn't all be bonded.", "host_band_edges_on_r²SCAN's_structure_with_the_mean_potentials_aligned": {"r²SCAN": {"valence_band_top_eV": 0.0, "conduction_band_bottom_eV": 1.72}, "HSE06": {"conduction_band_bottom_eV": 1.74}}, "host_static_permittivity_in_r²SCAN_principal_values": [9.9, 9.9, 9.9], "r²SCAN": {"moments_and_shares": "within VASP's atomic spheres", "nearest_atoms_of_the_replaced_atom_Å": {"Si": [1.89, 1.89, 1.89, 1.89]}, "by_charge": {"+3": {"nearest_atoms_Å": {"C": [2.12, 2.13, 2.13], "Si": [2.34, 2.35, 2.35, 2.64, 2.65, 2.65]}, "guest_off_its_site_Å": 1.36, "largest_move_of_a_host_atom_Å": 0.43, "the_cell's_moment_μB": 0, "highest_filled_orbital": {"eV": 0.07, "percent_on_the_guest": 33}, "lowest_empty_orbital": {"eV": 1.62, "percent_on_the_guest": 45}}, "+2": {"nearest_atoms_Å": {"C": [2.26, 2.26, 2.26], "Si": [2.3, 2.31, 2.31, 2.75, 2.77, 2.77]}, "guest_off_its_site_Å": 1.12, "largest_move_of_a_host_atom_Å": 0.47, "the_cell's_moment_μB": 1, "moment_on_the_guest_μB": 0.33, "highest_filled_orbital": {"eV": 0.76, "percent_on_the_guest": 45}, "lowest_empty_orbital": {"eV": 1.27, "percent_on_the_guest": 44}}, "+1": {"nearest_atoms_Å": {"Si": [2.3, 2.3, 2.31, 2.68, 2.85, 2.86, 2.86], "C": [2.38, 2.38, 2.38]}, "guest_off_its_site_Å": 0.95, "largest_move_of_a_host_atom_Å": 0.51, "the_cell's_moment_μB": 0, "highest_filled_orbital": {"eV": 0.57, "percent_on_the_guest": 46}, "lowest_empty_orbital": {"eV": 2.26, "percent_on_the_guest": 37}}}}, "HSE06": {"moments_and_shares": "Hirshfeld's and Voronoi's, in our DFT code", "nearest_atoms_of_the_replaced_atom_Å": {"Si": [1.89, 1.89, 1.89, 1.89]}, "by_charge": {"+3": {"nearest_atoms_Å": {"C": [2.1, 2.1, 2.11], "Si": [2.34, 2.34, 2.34]}, "guest_off_its_site_Å": 1.37, "largest_move_of_a_host_atom_Å": 0.42, "the_cell's_moment_μB": 0, "highest_filled_orbital": {"eV": 0.12, "percent_on_the_guest": 19}, "lowest_empty_orbital": {"eV": 2.25, "percent_on_the_guest": 19}}, "+1": {"nearest_atoms_Å": {"Si": [2.29, 2.29, 2.31, 2.69, 2.83, 2.83, 2.84], "C": [2.35, 2.35, 2.36]}, "guest_off_its_site_Å": 0.98, "largest_move_of_a_host_atom_Å": 0.5, "the_cell's_moment_μB": 0, "highest_filled_orbital": {"eV": 0.71, "percent_on_the_guest": 27}, "lowest_empty_orbital": {"eV": 2.79, "percent_on_the_guest": 14}}}}, "DD-RSH-CAM": {"moments_and_shares": "Hirshfeld's and Voronoi's, in our DFT code", "nearest_atoms_of_the_replaced_atom_Å": {"Si": [1.89, 1.89, 1.89, 1.89]}, "by_charge": {"+3": {"nearest_atoms_Å": {"C": [2.1, 2.1, 2.11], "Si": [2.35, 2.35, 2.35]}, "guest_off_its_site_Å": 1.37, "largest_move_of_a_host_atom_Å": 0.42, "the_cell's_moment_μB": 0, "highest_filled_orbital": {"eV": 0.12, "percent_on_the_guest": 19}, "lowest_empty_orbital": {"eV": 2.5, "percent_on_the_guest": 18}}, "+1": {"nearest_atoms_Å": {"Si": [2.3, 2.3, 2.31, 2.71, 2.82, 2.83, 2.84], "C": [2.35, 2.35, 2.36]}, "guest_off_its_site_Å": 0.99, "largest_move_of_a_host_atom_Å": 0.51, "the_cell's_moment_μB": 0, "highest_filled_orbital": {"eV": 0.71, "percent_on_the_guest": 27}, "lowest_empty_orbital": {"eV": 3.04, "percent_on_the_guest": 13}}, "0": {"nearest_atoms_Å": {"C": [2.28, 2.33, 2.34], "Si": [2.29, 2.31, 2.31, 2.71, 2.76, 2.77, 2.8]}, "guest_off_its_site_Å": 1.06, "largest_move_of_a_host_atom_Å": 0.54, "the_cell's_moment_μB": 1, "moment_on_the_guest_μB": 0.29, "highest_filled_orbital": {"eV": 2.05, "percent_on_the_guest": 22}, "lowest_empty_orbital": {"eV": 3.09, "percent_on_the_guest": 11}}}}}, "structure": {"host": {"relaxed_in": "r²SCAN", "relaxed_by": "our DFT code", "cell": {"a": 4.357}, "sites": [["Si", "4a", 0, 0, 0], ["C", "4c", 0.25, 0.25, 0.25]], "starting_structure": "a measured one from the Crystallography Open Database"}, "defect_in_r²SCAN": {"supercell_vectors_Å": [[0.0, -4.357, 8.713], [8.713, 0.0, 4.357], [-4.357, 8.713, 0.0]], "the_16_nearest_atoms_from_the_guest_by_charge_Å": {"+3": [["C", -0.78, 1.41, 1.38], ["C", 1.4, -0.8, 1.39], ["C", 1.4, 1.39, -0.8], ["Si", 0.37, -2.28, 0.37], ["Si", -2.29, 0.37, 0.36], ["Si", 0.37, 0.36, -2.29], ["Si", 0.31, 0.32, 2.6], ["Si", 2.62, 0.3, 0.29], ["Si", 0.33, 2.61, 0.3], ["Si", -1.81, -1.8, -1.81], ["C", 1.48, -0.83, -3.06], ["C", -0.82, -3.07, 1.47], ["C", -3.08, -0.81, 1.46], ["C", 1.47, -3.07, -0.82], ["C", -3.07, 1.48, -0.82], ["C", -0.82, 1.47, -3.08]], "+2": [["C", 1.53, -0.66, 1.52], ["C", -0.66, 1.55, 1.51], ["C", 1.53, 1.53, -0.67], ["Si", 0.58, -2.15, 0.59], ["Si", 0.58, 0.59, -2.15], ["Si", -2.15, 0.59, 0.57], ["Si", 0.44, 0.46, 2.68], ["Si", 2.7, 0.44, 0.42], ["Si", 0.45, 2.7, 0.43], ["Si", -1.66, -1.64, -1.65], ["C", 1.62, -0.68, -2.92], ["C", 1.62, -2.93, -0.69], ["C", -0.7, -2.92, 1.62], ["C", -2.94, -0.67, 1.61], ["C", -0.69, 1.62, -2.94], ["C", -2.94, 1.63, -0.69]], "+1": [["Si", -2.05, -0.72, -0.74], ["Si", 0.75, -0.73, 2.05], ["Si", 0.73, 2.06, -0.74], ["C", -0.56, -1.64, -1.63], ["C", 1.64, -1.63, 0.56], ["C", 1.63, 0.57, -1.65], ["Si", -1.54, 1.56, 1.54], ["Si", 2.75, -0.52, -0.55], ["Si", 0.53, -2.76, -0.53], ["Si", 0.53, -0.54, -2.76], ["C", -2.82, -1.71, 0.59], ["C", -0.58, -1.72, 2.83], ["C", 1.74, 0.6, 2.82], ["C", -2.84, 0.59, -1.73], ["C", 1.72, 2.85, 0.57], ["C", -0.58, 2.84, -1.74]]}}}, "notes": {"on all the methods": ["Charges from +5 to −1 were calculated, in a supercell of 72 atoms whose images lie 9.7 Å apart. There, at one mean-value k-point, away from Γ, VASP relaxed 84 defect structures with PBEsol, and then, with r²SCAN, the best at each charge that the defect held. A relaxation stops, often at its first step in the second functional, once it is predicted to gain under 4 meV more in the first or 8 meV in the second (16 after its first step), and that gain is counted. One that runs out of steps may have up to 50 meV left. The size correction (after Kumagai and Oba) uses a static permittivity of 9.9. Of the structures in PBEsol, 48 began from random distortions, at charges of +3, +2, +1 and 0. Where PBEsol left other forms near the best there, the lowest few were relaxed in r²SCAN too. Last, two in PBEsol began from the best structure of a nearby charge. That stage found no clearly lower state that is counted. Its best at +5 was so far from stable in PBEsol that it was taken no further.", "Only the nearest neighbours are listed, so longer bonds may be left out.", "Every value leaves out spin–orbit coupling, which in r²SCAN hardly changes the host's gap. It is strong in the 5d shell of Ta, so any level or spin that involves that shell is less sure.", "The host was relaxed with its symmetry kept. On a coarser k-mesh that both codes took, VASP's gap with the supercell's PAW files differs from our DFT code's in HSE06 by +0.004 eV (+0.2%), and in DD-RSH-CAM by +0.025 eV (+1.0%).", "DD-RSH-CAM's share of exact exchange comes from the electronic permittivity in r²SCAN, and wasn't made self-consistent. Fitted to the screening in the random-phase approximation on r²SCAN's bands, its inverse range is 1.45 Å⁻¹.", "The search can still miss a lower structure. In 91 settled defects of a random sample, twelve further random starting structures at each charge that they held lowered the least energy at some Fermi level by over 0.1 eV in 11, in r²SCAN's first supercell. The median of those falls was 0.4 eV (17% of the gap), and the largest 1.9 eV. Counting unstable charges too, 27 of 424 states fell by over 0.1 eV. This record's values include no such further random structures.", "To scale any error here, 0.1 eV is 4.5% of this crystal's gap in HSE06. The tests and other runs of ours that the methods' notes cite mostly used earlier builds of the programs."], "on r²SCAN": ["Aligned by the mean electrostatic potential, HSE06's valence-band top lies 0.49 eV below r²SCAN's, and its conduction-band bottom 0.01 eV above r²SCAN's, whose gap is 1.72 eV with the supercell's settings. Unless it is said below, a deep level stays put while those edges move, so its depth changes by that edge's shift.", "With r²SCAN, VASP also relaxed the states that are stable or nearly so in a larger supercell, of 144 atoms whose images lie 12.7 Å apart, and corrected them likewise. That changed their energies by −0.01 eV at +3, +0.02 eV at +2, +0.07 eV at +1 and +0.05 eV at 0. The results include those changes, while the structures and the relaxation that follows a capture are the first cell's. Any other charge takes the change of the nearest one that was repeated. Counting from the valence-band top, the first cell alone gave (+3/+2) at 0.85 eV; (+2/+1) at 0.86 eV; (+1/0) shallow, about 0.041 eV from the conduction-band bottom by a hydrogen-like model.", "The level (+1/0) is shallow: no deeper state of its electron was found by a search that began in PBEsol, and a hydrogen-like model with a calculated band mass of 0.29 free-electron masses binds it by roughly 0.041 eV.", "At a charge of +1, it has 4 Si at 2.30 to 2.68 Å and 3 C at 2.38 Å, where C had 4 Si at 1.89 Å, and lies 1.0 Å off the site. At a charge of +2, with one unpaired electron and 52% of the atoms' spin on one Ta, it has 3 C at 2.26 Å and 4 Si at 2.30 to 2.75 Å, where C had 4 Si at 1.89 Å (of which 1 Si is now 2.85 Å away), and lies 1.1 Å off the site. At a charge of +3, it has 3 C at 2.13 Å and 3 Si at 2.35 Å, where C had 4 Si at 1.89 Å (of which 1 Si is now 3.13 Å away), and lies 1.4 Å off the site.", "At a charge of +2 the defect can capture an electron from the conduction-band bottom, which frees 1.31 eV. The atoms then move, by 2.4 amu^½ Å in mass-weighted distance, and give 0.45 eV to phonons, so the emission peaks at 0.87 eV. Of that relaxation, 0.10 eV is the correction for the cell's size, mostly for the ions' polarisation beyond it. The motion and its forces are only those within the cell. By the forces that set off that motion, the phonons' mean energy is 52 meV, and so the Huang–Rhys factor is 8.6. That makes the band 0.36 eV wide at half its height in the cold, and 0.41 eV at 300 K. The two states' parabolas cross 0.42 eV up, which is the classical barrier to capture without light. Any error in HSE06's gap passes into these energies. The two charges' structures weren't found in matching places and orientations, and copies that are alike in the crystal can differ in energy in this supercell at its one k-point. So the final state was relaxed again from its copy nearest the initial structure, and ended 0.06 eV higher. The forces lead towards that copy, so the relaxation and distance above are to it. Stiff modes rule the phonons' mean energy, so the Huang–Rhys factor is a lower bound. This isn't the light of a transition within Ta's own d or f shells, which wasn't calculated. In our tests of an earlier version of this method in GaN, emission peaks were 0.15 to 0.9 eV too low, or 4 to 26% of its gap.", "Where Ta has a partly filled d or f shell, its levels are less sure, since r²SCAN misplaces such a shell.", "With the Fermi level at the valence-band top, the formation energy is 12.78 eV at a charge of −1. By these runs that charge is never stable, and in a larger cell the defect may not keep it.", "The supercell's shape and volume were held, and the strain around this Ta reaches its images, so the formation energies may be too high or too low.", "The size correction reaches 3.5 eV in the first supercell, so the energy at a charge of +4 and +3 is less sure. The charge +2 is stable by only 0.02 eV, which is within this method's error, so it may not be stable at all.", "The chemical potentials rest on energies at 0 K in r²SCAN, by our DFT code, of the elements, the host and any competing phases, each relaxed within its symmetry and searched for lower magnetic states in small cells. Those phases were picked from lists of known and predicted crystals by earlier calculations and learned potentials' estimates, so one may have been missed. Unmeasured cells that seem to be only the host with a little of the guest weren't counted.", "The potentials depend on a compound of which our lists have no measured structure. If it isn't really so stable, the defect would usually cost less."], "on HSE06": ["Our DFT code then relaxed the perfect cell and six of the defect's structures in HSE06, on the same lattice. The perfect cell's atoms hardly moved. The valence-band top is the perfect cell's highest level, moved by HSE06's step from its k-point to the true top, and the gap of 2.2 eV is HSE06's by our DFT code.", "At each structure's end our DFT code searched for a lower electronic state, with the net spin free. The atoms were held in that search, so it can miss a state that is lower only once they have moved. For the states that count it found none more than 0.03 eV lower.", "With r²SCAN, VASP also relaxed the states that are stable or nearly so in a larger supercell, of 144 atoms whose images lie 12.7 Å apart, and corrected them likewise. That changed their energies by −0.01 eV at +3, +0.02 eV at +2, +0.07 eV at +1 and +0.05 eV at 0. HSE06 wasn't run in that cell, and its energies at those charges are given the same changes. Any other charge takes the change of the nearest one that was repeated.", "As the Fermi level rises through the gap, the defect's charge goes from +3 to +1, then 0. (+3/+1) lies 0.81 eV above the valence-band top and 1.42 eV below the conduction-band bottom. It takes more than one electron at once, but there the charge +2 lies 0.01 eV higher, so near that a negative U isn't shown. (+1/0) is shallow: no deeper state of its electron was found, and a hydrogen-like model with a calculated band mass of 0.29 free-electron masses binds it by roughly 0.041 eV. No negative state was found to be stable in the gap (though the crossing (+1/−1) lies only 0.27 eV inside the conduction band).", "Counting from the valence-band top, the study from r²SCAN's energies, in the same gap, has (+3/+2) at 0.88 eV; (+2/+1) at 0.91 eV; (+1/0) shallow, about 0.041 eV from the conduction-band bottom by a hydrogen-like model.", "At a charge of +1, it has 4 Si at 2.29 to 2.69 Å and 3 C at 2.35 Å, where C had 4 Si at 1.89 Å, and lies 1.0 Å off the site. At a charge of +3, it has 3 C at 2.10 Å and 3 Si at 2.34 Å, where C had 4 Si at 1.89 Å (of which 1 Si is now 3.13 Å away), and lies 1.4 Å off the site.", "The defect's own relaxation in HSE06 gained 0.03 eV at +4, 0.01 eV at +3, 0.02 eV at +2, 0.01 eV at +1, 0.01 eV at 0 and 0.01 eV at −1.", "The following capture's numbers are only for information, and aren't settled, since one of its two states isn't counted as stable. At a charge of +3 the defect can capture an electron from the conduction-band bottom, which frees 1.41 eV. The atoms then move, by 3.3 amu^½ Å in mass-weighted distance, and give 0.52 eV to phonons, so the emission peaks at 0.89 eV. Of that relaxation, 0.10 eV is the correction for the cell's size, mostly for the ions' polarisation beyond it. The motion and its forces are only those within the cell. By the forces that set off that motion, the phonons' mean energy is 51 meV, and so the Huang–Rhys factor is 10. That makes the band 0.38 eV wide at half its height in the cold, and 0.44 eV at 300 K. The two states' parabolas cross 0.39 eV up, which is the classical barrier to capture without light. Any error in HSE06's gap passes into these energies. This capture is at the level (+3/+2), 0.82 eV above the valence-band top and 1.41 eV below the conduction-band bottom. That isn't among the levels above, since the state at a charge of +2 misses being stable by 0.01 eV where it comes nearest. In that state, with one unpaired electron and 35% of the atoms' spin on one Ta, it has 3 C at 2.24 Å and 4 Si at 2.32 to 2.73 Å, where C had 4 Si at 1.89 Å (of which 1 Si is now 2.85 Å away), and lies 1.1 Å off the site.", "Where Ta has a partly filled d or f shell, its levels are less sure, since its starting structures and spins come from semilocal functionals, and a hybrid too can misplace such a shell.", "A shallow level's depth isn't the hybrid's own, since the model takes the mass and permittivity that the study in r²SCAN used."], "on DD-RSH-CAM": ["Our DFT code then relaxed the perfect cell and six of the defect's structures in DD-RSH-CAM, on the same lattice. The perfect cell's atoms hardly moved. The valence-band top is the perfect cell's highest level, moved by DD-RSH-CAM's step from its k-point to the true top, and the gap of 2.4 eV is DD-RSH-CAM's by our DFT code. DD-RSH-CAM's share of exact exchange falls from 100% at short range to 15% at long range, which is the inverse of the crystal's electronic permittivity, and is half way between at 0.3 Å.", "A carrier that is widely spread in r²SCAN isn't shown to be localised in the hybrid. Such an electron's level is less sure, and for interstitial 3d metals in Si has come out too shallow.", "At each structure's end our DFT code searched for a lower electronic state, with the net spin free. The atoms were held in that search, so it can miss a state that is lower only once they have moved. For the states that count it found none more than 0.03 eV lower.", "With r²SCAN, VASP also relaxed the states that are stable or nearly so in a larger supercell, of 144 atoms whose images lie 12.7 Å apart, and corrected them likewise. That changed their energies by −0.01 eV at +3, +0.02 eV at +2, +0.07 eV at +1 and +0.05 eV at 0. DD-RSH-CAM wasn't run in that cell, and its energies at those charges are given the same changes. Any other charge takes the change of the nearest one that was repeated.", "As the Fermi level rises through the gap, the defect's charge goes from +3 to +1, then 0. (+3/+1) lies 0.93 eV above the valence-band top and 1.51 eV below the conduction-band bottom. It takes more than one electron at once, but there the charge +2 lies 0.01 eV higher, so near that a negative U isn't shown. (+1/0) lies 2.39 eV above the valence-band top and 0.05 eV below the conduction-band bottom. No negative state was found to be stable in the gap (though the crossing (0/−1) lies only 0.37 eV inside the conduction band).", "Counting from the valence-band top, the study from r²SCAN's energies, in HSE06's gap of 2.2 eV, has (+3/+2) at 0.88 eV; (+2/+1) at 0.91 eV; (+1/0) shallow, about 0.041 eV from the conduction-band bottom by a hydrogen-like model. That puts (+3/+2) 1.34 eV and (+2/+1) 1.31 eV below HSE06's conduction-band bottom.", "At a charge of +1, it has 4 Si at 2.30 to 2.71 Å and 3 C at 2.35 Å, where C had 4 Si at 1.89 Å, and lies 1.0 Å off the site. At a charge of 0, with one unpaired electron, it has 3 C at 2.28 to 2.34 Å and 6 Si at 2.29 to 2.77 Å, where C had 4 Si at 1.89 Å, and lies 1.1 Å off the site. At a charge of +3, it has 3 C at 2.11 Å and 3 Si at 2.35 Å, where C had 4 Si at 1.89 Å (of which 1 Si is now 3.13 Å away), and lies 1.4 Å off the site.", "The defect's own relaxation in DD-RSH-CAM gained 0.03 eV at +4, 0.01 eV at +3, 0.02 eV at +2, 0.01 eV at +1, 0.01 eV at 0 and 0.01 eV at −1.", "The following capture's numbers are only for information, and aren't settled, since one of its two states isn't counted as stable. At a charge of +3 the defect can capture an electron from the conduction-band bottom, which frees 1.50 eV. The atoms then move, by 3.2 amu^½ Å in mass-weighted distance, and give 0.51 eV to phonons, so the emission peaks at 1.00 eV. Of that relaxation, 0.10 eV is the correction for the cell's size, mostly for the ions' polarisation beyond it. The motion and its forces are only those within the cell. By the forces that set off that motion, the phonons' mean energy is 50 meV, and so the Huang–Rhys factor is 10. That makes the band 0.37 eV wide at half its height in the cold, and 0.43 eV at 300 K. The two states' parabolas cross 0.49 eV up, which is the classical barrier to capture without light. Any error in DD-RSH-CAM's gap passes into these energies. This capture is at the level (+3/+2), 0.94 eV above the valence-band top and 1.50 eV below the conduction-band bottom. That isn't among the levels above, since the state at a charge of +2 misses being stable by 0.01 eV where it comes nearest. In that state, with one unpaired electron and 35% of the atoms' spin on one Ta, it has 3 C at 2.24 Å and 4 Si at 2.32 to 2.73 Å, where C had 4 Si at 1.89 Å (of which 1 Si is now 2.86 Å away), and lies 1.1 Å off the site.", "Where Ta has a partly filled d or f shell, its levels are less sure, since its starting structures and spins come from semilocal functionals, and a hybrid too can misplace such a shell."]}, "run_times": ["HSE06 single point, with a search for lower states, in our DFT code (72 atoms): 85 s on 8 vCPUs (AMD EPYC).", "HSE06 relaxation, with a search for lower states, in our DFT code (72 atoms): 34 s on 8 vCPUs (AMD EPYC).", "HSE06 band edges of the host in our DFT code (2 atoms): 5 s on 16 vCPUs (AMD EPYC).", "HSE06 relaxation, with a search for lower states, in our DFT code, 6 runs (72 atoms): 11 to 27 s each on one H200.", "DD-RSH-CAM single point, with a search for lower states, in our DFT code (72 atoms): 107 s on 8 vCPUs (AMD EPYC).", "DD-RSH-CAM relaxation, with a search for lower states, in our DFT code (72 atoms): 48 s on 8 vCPUs (AMD EPYC).", "DD-RSH-CAM band edges of the host in our DFT code (2 atoms): 7 s on 16 vCPUs (AMD EPYC).", "DD-RSH-CAM relaxation, with a search for lower states, in our DFT code, 6 runs (72 atoms): 20 to 25 s each on one H200.", "HSE06 single point, with a search for lower states, in our DFT code (72 atoms): 14 s on one H200.", "DD-RSH-CAM single point, with a search for lower states, in our DFT code (72 atoms): 20 s on one H200.", "HSE06 single point of a reference in our DFT code, 2 runs (1 to 4 atoms): 16 to 18 s each on 8 vCPUs (AMD EPYC).", "r²SCAN single point, with a search for lower states, in our DFT code, 4 runs (72 atoms): 35 to 58 s each on 8 vCPUs (AMD EPYC).", "r²SCAN single point of a reference in our DFT code, 2 runs (1 to 4 atoms): 4 s each on 8 vCPUs (AMD EPYC).", "G₀W₀ of the host in our DFT code (2 atoms): 5 s on 16 vCPUs (AMD EPYC).", "G₀W₀ of a doped supercell in our DFT code, 2 runs (72 atoms): 24 to 25 s each on 16 vCPUs (Intel Xeon)."]}